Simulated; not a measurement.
{"formula": "PaHf2Se6", "space_group": "C2/m", "property": "band gap", "method": {"name": "HSE06, without phonons or spin–orbit coupling", "program": "dft", "known_error": "We have no test on such magnets, and in our tests on four magnetic dioxides of actinides HSE06 missed the measured gap by 0.3 eV on average."}, "notes": ["The least direct gap is taken within one spin.", "HSE06 with spin–orbit coupling isn't set up here for magnets.", "Spin–orbit coupling, which is left out, splits a partly filled f shell, and may change this gap markedly.", "Coordinates of k are in the reciprocal axes of the conventional cell.", "The remaining notes are on the crystal's structure and ground state.", "Few compounds of Pa have been made, so a missing competing phase is likelier than usual.", "A partly filled 5f shell has several states in r²SCAN, and a calculation can end in one that is up to 0.1 eV per atom above the lowest, with another gap and another ranking of the magnetic orders.", "r²SCAN puts the filled 5f levels of protactinium too high and the empty ones too low, which can close a gap, and then makes its magnetic order unreliable.", "r²SCAN+rVV10 can give a metal moments that are too large, or that the real one lacks, and can choose the wrong order."], "caution": "Some of these results are doubtful; see the notes after them.", "values": {"band_gap_eV": 0.8, "gap_type": "indirect", "valence_top_at": "zone-boundary point k = (0.5, 0.5, 0)", "conduction_bottom_at": "zone-boundary point k = (1, 0, 0)", "least_direct_gap_eV": 0.9, "least_direct_gap_at": "zone-boundary point k = (0.5, 0.5, 0)", "band_gap_with_spin_orbit_eV": null, "sizes_of_the_largest_moments_within_atomic_spheres_μB": {"Pa": 0.92}}, "structure": {"cell": {"a": 16.809, "b": 3.837, "c": 7.784, "beta": 102.38}, "sites": [["Pa", "2a", 0, 0, 0], ["Hf", "4i", 0.3296, 0, 0.6552], ["Se", "4i", 0.172, 0, 0.1019], ["Se", "4i", 0.168, 0, 0.5842], ["Se", "4i", 0.492, 0, 0.7303]], "relaxed_in": "r²SCAN+rVV10", "starting_structure": "a calculated one from the Alexandria database"}, "ground_state": {"method": "r²SCAN+rVV10", "program": "dft", "energy_above_hull_meV_per_atom": 61, "band_gap_eV": 0.0, "band_gap_with_spin_orbit_eV": 0.0, "magnetic_order": "ferromagnetic", "kind_of_order_is_decided_in_this_method": false}, "notes_on_the_results": {"notes": ["Both edges belong to the majority spin.", "HSE06's state is the lower of two that were found with the d or f orbitals filled differently, by 3 meV per atom.", "The structure was relaxed as a metal's, since r²SCAN+rVV10 leaves it no gap.", "The remaining notes are on the crystal's structure and ground state.", "The ground state's moments on protactinium are the spins alone, without the orbital moments that spin–orbit coupling brings. The real moments on protactinium, and their order, may be quite different, or they may vanish.", "The magnetic order is undecided, since the lowest states are too close to rank with confidence."]}, "run_times": {"this_property": ["HSE06 single point with band energies (9 atoms, 80 k-points, bands at 8 k-points, spin-polarised): 15 min on 16 vCPUs (Intel Xeon).", "HSE06 single point with band energies, 2 runs (9 atoms, 80 k-points, spin-polarised): 7.0 min (bands at 7 k-points) and 7.4 min (bands at 8 k-points) on 32 vCPUs (Intel Xeon).", "PBEsol+U single point, 3 runs (9 atoms, 15 k-points, spin-polarised): 10 s to 1.7 min each on 4 vCPUs (Intel Xeon), summing to 2.8 min.", "PBEsol+U search for the lowest filling of the orbitals (9 atoms, 15 k-points, spin-polarised, light settings): 44 s on 4 vCPUs (Intel Xeon).", "Together these used 12 vCPU-hours."]}}